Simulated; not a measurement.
{"formula": "GeS2", "space_group": "P4_2/nmc", "property": "point defect", "of": {"defect": "Al on Ge's site"}, "method": {"name": "DD-RSH-CAM supercell at one k-point, with the atoms held where r²SCAN+rVV10 left them after a search in PBEsol, and corrected for its size", "program": "VASP 6.6.1, with our DFT code for the band gap and the permittivities, and pydefect 0.10.1 for the correction", "known_error": "Four deep acceptors' levels were 0.4 to 1.2 eV deeper than measured."}, "notes": ["Charges from +1 to −1 were calculated, in a supercell of 48 atoms whose images lie 9.8 Å apart. There, at one mean-value k-point, away from Γ, VASP relaxed eight defect structures with PBEsol, and then, with r²SCAN+rVV10, the best at each charge that the defect held. A relaxation stops, often at its first step in the second functional, once it is predicted to gain under 4 meV more in the first or 8 meV in the second, and that gain is counted. One that runs out of steps may have up to 50 meV left. The size correction (after Kumagai and Oba) uses a static permittivity of 5.2 to 10.1 by axis.", "Only the nearest neighbours are listed, so longer bonds may be left out.", "The remaining notes are on the crystal's structure and ground state.", "A real form can lie above another if it is made at high pressure or temperature. DFT can also misrank two forms, as r²SCAN puts rutile above anatase, and hcp Co above bcc.", "The gap in r²SCAN+rVV10 is typically 20 to 30% too narrow, by our tests."], "caution": "The crystal's structure or ground state is in some doubt; see the notes after the results.", "values": {"host_band_gap_eV": 2.81, "stable_charges": [0, -1], "further_charges_may_be_stable": true, "transition_levels": [{"charges": "0/-1", "above_valence_band_eV": 0.84, "below_conduction_band_eV": 1.97}]}, "structure": {"origin_choice": 2, "cell": {"a": 3.476, "c": 11.006}, "sites": [["Ge", "2a", 0.75, 0.25, 0.75], ["S", "4d", 0.25, 0.25, 0.1221]], "relaxed_in": "r²SCAN+rVV10", "starting_structure": "a calculated one from the Materials Project"}, "ground_state": {"method": "r²SCAN+rVV10", "program": "our DFT code", "energy_above_hull_meV_per_atom": 26, "magnetic_order": "none"}, "notes_on_the_results": {"notes": ["VASP then ran DD-RSH-CAM on three of the defect's structures and on the perfect cell, with the atoms held. Those are the states that were stable in r²SCAN or might become so, and the hybrid hasn't tested any other charge. The valence-band top is the perfect cell's highest level, moved by r²SCAN's step from its k-point to the true top, and the gap of 2.8 eV is DD-RSH-CAM's by our DFT code. DD-RSH-CAM's share of exact exchange falls from 100% at short range to 18% at long range, which is the inverse of the crystal's electronic permittivity, and is half way between at 0.4 Å.", "As the Fermi level rises through the gap, the defect's charge goes from 0 to −1. (0/−1) lies 0.84 eV above the valence-band top and 1.97 eV below the conduction-band bottom. No positive state was found to be stable in the gap (but no starting structure put a second hole into the first one's distortion).", "Counting from the valence-band top, the study from r²SCAN+rVV10's energies, in HSE06's gap of 2.3 eV, has (0/−1) at 0.78 eV. That puts (0/−1) 1.48 eV below HSE06's conduction-band bottom. That study's energy at a charge of 0 isn't plain r²SCAN's, whose self-interaction tends to spread a carrier. The trapped hole's energy is taken from its orbital, as calculated in the same structure without that carrier.", "At a charge of −1, it has 4 S at 2.26 Å, where Ge had 4 S at 2.24 Å. At a charge of 0, with one unpaired electron and 73% of the atoms' spin on three S, it has 4 S at 2.24 to 2.32 Å, where Ge had 4 S at 2.24 Å.", "With self-interaction taken out, the study in r²SCAN traps a hole 0.78 eV from the valence-band top, at a charge of 0. Methods can differ by half an eV or more on such a carrier, even on one structure.", "The remaining notes are on the crystal's structure and ground state.", "The crystal lies 26 meV per atom above another structure of this formula, a measured one (COD 1528803) in space group I-42d, whose strongest bonds, judged by their lengths, form a three-dimensional network."]}, "run_times": {"this_property": ["Our DFT code, r²SCAN DFPT permittivity and Born charges with their ground state (6 atoms, 128 k-points, 432-point k-mesh for the density and further k-points of its own for the field's response): 62 s on 4 vCPUs (AMD EPYC).", "Our DFT code, RPA@r²SCAN dielectric matrix at one q-point with its ground state (6 atoms, 9 k-points, 1,194 empty bands, 150 eV screening cutoff): 12 s on 16 vCPUs (AMD EPYC).", "Our DFT code, DD-RSH-CAM single point (6 atoms, 98 k-points): 19 s on 16 vCPUs (AMD EPYC).", "Our DFT code, DD-RSH-CAM's screened stand-in single point with band energies (6 atoms, 98 k-points, bands at 4 k-points): 32 s on 16 vCPUs (AMD EPYC).", "Our DFT code, r²SCAN single point, 2 runs (6 atoms): 6 s (64 k-points) and 7 s (288 k-points) on 4 vCPUs (AMD EPYC).", "Our DFT code, r²SCAN single point with band energies, 2 runs (6 atoms, 64 k-points): 7 s (bands at 21 k-points) and 8 s (bands at 67 k-points) on 4 vCPUs (AMD EPYC).", "Our DFT code, HSE06 single point with band energies (6 atoms, 98 k-points, bands at 4 k-points): 30 s on 16 vCPUs (AMD EPYC).", "Our DFT code, r²SCAN single point with band energies (6 atoms, 144 k-points, bands at 4 k-points): 6 s on 4 vCPUs (AMD EPYC).", "Our DFT code, r²SCAN DFPT Γ-point phonons, permittivity and Born charges with their ground state (6 atoms, 128 k-points, 432-point k-mesh for the density and further k-points of its own for the field's response): 29 s on 16 vCPUs (AMD EPYC).", "pydefect, finite-size charge corrections, 15 runs: 2 to 5 s each on 4 vCPUs (AMD EPYC), summing to 43 s.", "Its runs, timed or not, include those on the perfect crystal, and the semilocal search for the defect's structures."]}}